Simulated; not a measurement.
{"series": "Wet etching by peracetic acid, as an oxidant, with 3 further water molecules: SiF₃ bound to a bridging C", "what_changes": "the group that leaves", "about": "These values are gathered from the members' own records, and the series may have further members that aren't given here. A pair of members is compared in the methods that have both. The methods disagree on it if two put it in opposite orders, each by more than any stated margin, and it's otherwise too close to tell if one is within that margin. Signs are counted likewise. A percentage is null where the mean size is within the margin. Agreement between methods doesn't show that they're right.", "quantities": [{"quantity": "the free-energy barrier at 25 °C, in kJ/mol, as the largest rise from the separate reactants, their complex or an intermediate", "methods_and_checks": ["Each cluster is a free molecule, whose name gives the bond that breaks after a dash, or as atoms 1 and 2 of its SMILES, and one step's rate isn't a film's etch rate. The functionals' values are def2-TZVPD single points by PySCF 2.15.1, in SMD water unless another continuum is named, on B3LYP-D4's structures, which a learned potential proposed, and with B3LYP-D4's vibrations. Any CCSD(T) is Psi4 1.11's DLPNO, with MP2's correction to the basis limit and ωB97M-V's solvation. The separate reactants are the cluster alone, and the etchant with its waters, each at 1 mol/L but for water, which is pure. Every method's barrier is along the path whose top is the lowest found by ωB97M-V, though it may start from a minimum beside that path, and every method's highest free energy is on that same path, which needn't be the lowest by the other methods. These calculations missed their check against measurements. ωB97M-V's barriers are 13 kJ/mol (17%) off on average for molecules in water, and order 49 of 53 clearly different pairs rightly, but its differences are about as far off as the measured ones are large. Against films' etch rates it's 27 kJ/mol (30%) off for Si, Ge and their compounds, and 44 (54%) too low for metals' oxides. It orders only 24 of 35 clear pairs of films rightly, and wrongly makes nitride faster than silica in dilute HF, and Ge slower than Si in H₂O₂.", "In our oxidations by peroxides, ωB97M-V is on average 14 kJ/mol (about 12% of the barrier) above CCSD(T) at 100 highest saddles whose O–O is over 1.7 Å, by up to 49, but on average level with it at 292 shorter ones. So a barrier with a long O–O is probably too high, and its choice between two mechanisms with unlike O–O lengths is unreliable.", "The products' complex is the lowest oxidised form that was found, which may lie further steps beyond the last saddle."], "members": [{"member": "SiF₃–CH₃", "note": "Oxidation in several steps.", "ωB97M-V": 138.8, "PBE0-D3(BJ)": 122.3, "LC-ωPBE-D3(BJ)": 158.2, "ωB97M-V in C-PCM": 158.1}, {"member": "SiF₃–CH₂SiH₃", "note": "Oxidation in several steps.", "ωB97M-V": 127.6, "PBE0-D3(BJ)": 113.7, "LC-ωPBE-D3(BJ)": 147.3, "ωB97M-V in C-PCM": 147.2}]}, {"quantity": "the path's highest free energy above the separate reactants at 25 °C, in kJ/mol", "methods_and_checks": ["Each cluster is a free molecule, whose name gives the bond that breaks after a dash, or as atoms 1 and 2 of its SMILES, and one step's rate isn't a film's etch rate. The functionals' values are def2-TZVPD single points by PySCF 2.15.1, in SMD water unless another continuum is named, on B3LYP-D4's structures, which a learned potential proposed, and with B3LYP-D4's vibrations. Any CCSD(T) is Psi4 1.11's DLPNO, with MP2's correction to the basis limit and ωB97M-V's solvation. The separate reactants are the cluster alone, and the etchant with its waters, each at 1 mol/L but for water, which is pure. Every method's barrier is along the path whose top is the lowest found by ωB97M-V, though it may start from a minimum beside that path, and every method's highest free energy is on that same path, which needn't be the lowest by the other methods. These calculations missed their check against measurements. ωB97M-V's barriers are 13 kJ/mol (17%) off on average for molecules in water, and order 49 of 53 clearly different pairs rightly, but its differences are about as far off as the measured ones are large. Against films' etch rates it's 27 kJ/mol (30%) off for Si, Ge and their compounds, and 44 (54%) too low for metals' oxides. It orders only 24 of 35 clear pairs of films rightly, and wrongly makes nitride faster than silica in dilute HF, and Ge slower than Si in H₂O₂.", "In our oxidations by peroxides, ωB97M-V is on average 14 kJ/mol (about 12% of the barrier) above CCSD(T) at 100 highest saddles whose O–O is over 1.7 Å, by up to 49, but on average level with it at 292 shorter ones. So a barrier with a long O–O is probably too high, and its choice between two mechanisms with unlike O–O lengths is unreliable.", "The products' complex is the lowest oxidised form that was found, which may lie further steps beyond the last saddle."], "members": [{"member": "SiF₃–CH₃", "ωB97M-V": 138.8, "PBE0-D3(BJ)": 122.3, "LC-ωPBE-D3(BJ)": 158.2, "ωB97M-V in C-PCM": 158.1}, {"member": "SiF₃–CH₂SiH₃", "ωB97M-V": 127.6, "PBE0-D3(BJ)": 113.7, "LC-ωPBE-D3(BJ)": 147.3, "ωB97M-V in C-PCM": 147.2}]}, {"quantity": "the free energy of the whole reaction with the neutral reagent, between separate molecules with no explicit water at 25 °C, in kJ/mol", "methods_and_checks": ["Each cluster is a free molecule, whose name gives the bond that breaks after a dash, or as atoms 1 and 2 of its SMILES, and one step's rate isn't a film's etch rate. The functionals' values are def2-TZVPD single points by PySCF 2.15.1, in SMD water unless another continuum is named, on B3LYP-D4's structures, which a learned potential proposed, and with B3LYP-D4's vibrations. Any CCSD(T) is Psi4 1.11's DLPNO, with MP2's correction to the basis limit and ωB97M-V's solvation. The separate reactants are the cluster alone, and the etchant with its waters, each at 1 mol/L but for water, which is pure.", "Against eight measured equilibria, ωB97M-V's net reactions are 28 kJ/mol (109%) too favourable for the four in which HF replaces a borate's OH, and 6 (47%) off on average for the rest."], "members": [{"member": "SiF₃–CH₃", "ωB97M-V": -309.8, "PBE0-D3(BJ)": -301.3, "r²SCAN-D4": -297.5, "LC-ωPBE-D3(BJ)": -309.5, "CCSD(T)": -319.1, "ωB97M-V in C-PCM": -311.0}, {"member": "SiF₃–CH₂SiH₃", "ωB97M-V": -293.7, "PBE0-D3(BJ)": -283.9, "r²SCAN-D4": -280.8, "LC-ωPBE-D3(BJ)": -291.4, "CCSD(T)": -301.3, "ωB97M-V in C-PCM": -294.5}], "agreement": {"margin": 4.0, "all methods": {"on_each_member's_sign": {"agree": 2, "disagree": 0}, "on_each_pair's_order": {"agree": 1, "disagree": 0}}, "PBE0-D3(BJ) against ωB97M-V": {"on_each_member's_sign": {"agree": 2, "disagree": 0}, "on_each_pair's_order": {"agree": 1, "disagree": 0}, "mean_difference": 9.15, "mean_absolute_difference_as_percent_of_the_mean_size": 3.0, "mean_absolute_difference_in_changes_between_members_as_percent_of_their_mean_size": 8.1}, "r²SCAN-D4 against ωB97M-V": {"on_each_member's_sign": {"agree": 2, "disagree": 0}, "on_each_pair's_order": {"agree": 1, "disagree": 0}, "mean_difference": 12.6, "mean_absolute_difference_as_percent_of_the_mean_size": 4.2, "mean_absolute_difference_in_changes_between_members_as_percent_of_their_mean_size": 3.7}, "LC-ωPBE-D3(BJ) against ωB97M-V": {"on_each_member's_sign": {"agree": 2, "disagree": 0}, "on_each_pair's_order": {"agree": 1, "disagree": 0}, "mean_difference": 1.3, "mean_absolute_difference_as_percent_of_the_mean_size": 0.4, "mean_absolute_difference_in_changes_between_members_as_percent_of_their_mean_size": 12.4}, "CCSD(T) against ωB97M-V": {"on_each_member's_sign": {"agree": 2, "disagree": 0}, "on_each_pair's_order": {"agree": 1, "disagree": 0}, "mean_difference": -8.45, "mean_absolute_difference_as_percent_of_the_mean_size": 2.8, "mean_absolute_difference_in_changes_between_members_as_percent_of_their_mean_size": 10.6}, "ωB97M-V in C-PCM against ωB97M-V": {"on_each_member's_sign": {"agree": 2, "disagree": 0}, "on_each_pair's_order": {"agree": 1, "disagree": 0}, "mean_difference": -1.0, "mean_absolute_difference_as_percent_of_the_mean_size": 0.3, "mean_absolute_difference_in_changes_between_members_as_percent_of_their_mean_size": 2.5}}}]}